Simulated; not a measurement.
{"formula": "NiZn3", "space_group": "Pm-3m", "property": "electric field gradients and quadrupole couplings", "method": {"name": "r²SCAN", "program": "dft", "known_error": "In our tests on 74 crystals, 83 quadrupole couplings of various elements lay typically 10% from the measured ones, and within 25% four times in five, though small ones can be far off."}, "notes": ["The gradients are for atoms at rest. Vzz is the tensor's principal value of largest size. A coupling is the size of eQVzz/h, for the isotope's tabulated quadrupole moment Q (Stone, IAEA, INDC(NDS)-0833, 2021)."], "structure": {"cell": {"a": 3.69}, "sites": [["Ni", "1a", 0, 0, 0], ["Zn", "3c", 0, 0.5, 0.5]], "relaxed_in": "r²SCAN", "starting_structure": "a calculated one from the Alexandria database"}, "values": {"sites": {"Ni": {"Vzz_1e21_V_per_m2": 0.0}, "Zn": {"Vzz_1e21_V_per_m2": 2.31, "asymmetry": 0.0, "Vzz_axis": "along ⟨100⟩", "isotope": "67Zn", "quadrupole_coupling_size_MHz": 6.83, "highest_NQR_line_MHz": 2.05}}}, "ground_state": {"method": "r²SCAN", "program": "dft", "energy_above_hull_meV_per_atom": 43, "magnetic_order": "none"}, "notes_on_the_results": {"notes": ["Among the atoms of Zn, Vzz lies along 3 different directions.", "The remaining notes are on the crystal's structure and ground state.", "Another structure of this formula, one from the Materials Project in space group I4/mmm, lies 10 meV per atom below the crystal."]}, "run_times": {"this_property": ["r²SCAN single point with electric field gradients, 2 runs (4 atoms): 10 s (8,788 k-points) and 25 s (21,296 k-points) on 4 vCPUs (AMD EPYC)."]}}